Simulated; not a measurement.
{"material": "amorphous SiO₂/largely crystalline HfO₂ with an oxide layer of 75% P and 25% Ti", "family": "dipole layers between amorphous silica and largely crystalline hafnia", "design": {"dopant": "P", "codopant": "Ti", "share": 25}, "added_cations_1e14_per_cm2": {"P": 5.44, "Ti": 1.81}, "method": "Learned potentials made this structure. NEP89 quenched the two films, and PET-MAD relaxed them, and then, with every mass set to 25 u, melted the middle of the stack at 5000 K, held it at 3200 K for 4.5 ps, cooled it to 1400 K in 9 ps and then to 100 K, and relaxed it. r²SCAN at 500 eV (PAW, Γ point, dipole correction) then relaxed it for up to 12 steps, towards 0.12 eV/Å. Atoms tagged 0 stayed where the potentials put them, and those tagged 2 moved as one body. The undoped stacks' and crystalline oxides' values were calculated beforehand in the DFT code, with the same PAW files. A threshold shift is the vacuum step of a blank, which is the same stack with a layer of HfO₂, less this stack's. Each film's order is measured by the strongest Bragg peak of its outermost 12 cations, which is 1 in a perfect crystal. With only that many atoms, even a glass has a sizeable peak by chance. They are mostly atoms that are held during the melt, so either film can be less ordered nearer the layer. A cell counts only if a chain of bonds to oxygen joins the silica to the hafnia. By our own rule, a bond is within 1.25 times the sum of two covalent radii, or 3.1 Å for Ag, Cd, Hg, Tl, Pb, Bi and Po. This test wasn't applied to the blank's cells, or to those of the check against measurements. In trials with P alone, no chain of bonds joined the silica to the hafnia in 3 of 16 cells. The shift of such a cell is that of two separate faces with the oxide between them, and not of a bonded gate stack.", "check_against_measurements": "This method missed its check: for six elements, differences between mean shifts were 0.32 V off, where 0.25 was allowed and predicting no change gives 0.44. That supports a large change's direction, and not its size. The other quantities are unchecked. No measured shift was compared for P. Measured with Ti alone, in other stacks: about +0.25 V for 1 nm of its oxide (Maeng et al., Applied Physics Letters 96, 082905, 2010).", "limits": "There is no silicon channel, gate metal or fixed charge, and the layer was put at the interface by hand. The potentials have no explicit long-range electrostatics. PET-MAD's energies favour large dipoles more than r²SCAN's do, so it probably exaggerates differences between layers. The slab's free faces can set its gap. The melt's height is fixed by an assumed volume for each oxide, which the added thickness mostly repeats.", "zero_of_the_shifts": "The blank only adds HfO₂ to HfO₂, which should shift nothing, yet its vacuum step lies 0.26 ± 0.05 V from that of the stack with no layer, for an unknown cause. So the zero of these shifts is unsure by about that much, and those from the blank were mostly more negative than the measured ones.", "threshold_shift_of_all_cells_V": {"mean": -0.419, "standard_error": 0.09, "cells": 112, "mean_from_the_stack_with_no_layer": -0.178}, "r2SCAN": {"vacuum_step_hafnia_less_silica_eV": 0.045, "slab_gap_eV": 2.761, "highest_filled_state_shares": {"O": 0.96, "Si": 0.0, "Hf": 0.04, "P": 0.0, "Ti": 0.0}, "lowest_empty_state_shares": {"O": 0.19, "Si": 0.0, "Hf": 0.0, "P": 0.01, "Ti": 0.79}, "threshold_shift_V": -1.396, "largest_force_left_eV_per_angstrom": 0.078, "dopants": {"P": {"effective_coordination_number": 3.96, "oxygen_bond_angstrom": 1.535, "share_of_its_oxygens_on_Si": 0.17, "share_of_its_oxygens_on_Hf": 0.62}, "Ti": {"effective_coordination_number": 4.33, "oxygen_bond_angstrom": 1.848, "share_of_its_oxygens_on_Si": 0.11, "share_of_its_oxygens_on_Hf": 0.22}}, "strongest_Bragg_peak_of_the_outermost": {"Hf": 1.0, "Si": 0.66}, "fewest_bonds_to_cut_to_part_the_films": 6, "Si_O_Si_bridges": 45, "oxygens_on_one_Si": 6, "O_O_bonds": 0}, "structure_from_the_learned_potentials": {"cell_angstrom": [10.5, 10.5, 30.0], "elements": "O O O O Si O O Si O Si O Si O O O O O Si Si O O Si Si Si O Si O O O Si O O O Si Si O O O Si O Si O O Si O Si O O Si O O O O O Si O O O O O O Si O Si Si O O O Si O O Si O O Hf O O O O O Hf O Hf Hf O O O Hf Hf O Hf Hf O O Hf Hf O O O O O O O O O Hf O O Hf Hf O O O O O O O Hf O O O Hf Hf Hf O Hf Hf O O O Hf O O O Hf O O O Hf O Hf O Hf O O P O P O O P O O O Ti O O O P O O P Ti P O O O O O O O", "tags": "111010101100111010101010011111110101000001110000000000011001110011110001112212122212112122222111111122121221212212112121112111222212211221112122111111111111111111111111111", "positions_angstrom": [[2.907, 5.226, 11.428], [7.858, 8.072, 10.008], [9.585, 2.795, 12.093], [5.884, 2.443, 5.626], [0.419, 1.998, 11.694], [0.564, 1.267, 5.541], [7.054, 2.299, 12.386], [8.22, 1.629, 8.426], [9.016, 5.961, 9.152], [4.139, 5.13, 10.371], [4.979, 0.571, 7.391], [3.121, 4.092, 7.808], [7.279, 8.25, 12.609], [0.777, 9.399, 9.901], [1.087, 6.588, 12.431], [8.508, 2.124, 5.386], [9.723, 8.631, 11.875], [9.2, 8.319, 6.003], [1.669, 8.279, 9.129], [8.0, 7.351, 5.397], [5.58, 1.045, 9.916], [5.835, 0.018, 8.644], [8.416, 7.81, 11.52], [1.862, 1.843, 8.903], [3.276, 1.653, 5.757], [4.515, 7.791, 9.159], [8.367, 1.744, 10.023], [3.245, 5.04, 9.048], [0.218, 4.777, 10.767], [1.429, 5.832, 11.053], [7.986, 4.143, 10.655], [1.326, 6.85, 9.806], [7.012, 6.582, 7.674], [9.156, 5.24, 10.574], [3.934, 6.487, 6.296], [3.189, 8.594, 9.605], [9.583, 1.3, 7.623], [5.411, 6.386, 5.601], [4.66, 1.943, 6.575], [0.157, 7.94, 5.354], [6.974, 6.236, 6.073], [0.002, 0.478, 11.918], [3.191, 1.869, 9.848], [8.176, 2.692, 11.32], [1.915, 0.639, 7.811], [9.534, 1.0, 6.019], [1.792, 3.168, 7.94], [2.84, 7.321, 5.436], [8.152, 7.243, 8.634], [7.395, 0.229, 8.238], [2.162, 9.77, 5.55], [4.149, 7.168, 7.737], [7.429, 4.682, 5.754], [3.195, 5.057, 6.521], [1.643, 8.293, 5.933], [4.545, 1.9, 12.221], [4.934, 6.567, 10.198], [9.048, 9.944, 5.752], [7.467, 2.858, 7.668], [8.754, 6.271, 11.758], [4.986, 3.754, 10.512], [5.744, 2.056, 13.323], [4.41, 3.12, 7.665], [1.981, 0.748, 6.166], [4.584, 2.135, 10.611], [0.767, 2.039, 10.098], [5.617, 8.961, 8.988], [1.514, 2.414, 12.868], [7.337, 3.072, 6.06], [9.196, 7.953, 7.606], [1.437, 8.235, 7.53], [0.479, 9.534, 11.486], [3.286, 5.88, 14.423], [9.469, 8.963, 18.716], [2.168, 0.534, 24.218], [0.415, 6.933, 24.643], [3.703, 0.083, 16.692], [2.171, 9.781, 22.634], [3.402, 10.096, 14.104], [5.668, 9.788, 22.631], [9.167, 0.536, 24.216], [5.668, 7.261, 22.831], [5.49, 4.559, 20.53], [5.668, 0.538, 24.215], [5.281, 8.4, 19.795], [6.048, 9.711, 17.307], [5.668, 2.011, 22.825], [7.969, 9.072, 17.185], [7.419, 8.375, 23.114], [7.418, 4.493, 24.588], [5.667, 5.788, 24.219], [0.419, 3.121, 23.116], [3.919, 4.492, 24.591], [0.605, 3.123, 20.978], [5.068, 9.869, 15.387], [10.336, 0.5, 15.97], [7.582, 8.596, 20.792], [1.05, 4.394, 14.273], [9.843, 8.806, 16.018], [0.255, 8.428, 20.988], [0.418, 4.491, 24.588], [9.168, 7.256, 22.822], [8.741, 1.268, 19.884], [7.421, 6.935, 24.641], [6.573, 6.324, 20.646], [7.419, 3.125, 23.114], [2.168, 7.254, 22.828], [7.289, 3.408, 21.012], [3.917, 8.373, 23.118], [7.565, 5.173, 17.674], [7.418, 9.743, 24.589], [0.416, 9.74, 24.585], [3.499, 0.633, 19.16], [2.168, 2.004, 22.827], [0.729, 0.428, 20.37], [3.836, 5.643, 20.323], [3.916, 6.934, 24.646], [0.748, 7.726, 19.182], [9.169, 2.007, 22.827], [5.533, 3.375, 14.329], [3.83, 3.094, 21.033], [4.149, 9.351, 18.338], [3.917, 3.124, 23.116], [2.911, 1.845, 17.292], [5.883, 0.814, 14.309], [9.087, 3.114, 20.269], [2.167, 5.784, 24.22], [5.667, 4.539, 22.633], [3.917, 1.684, 24.642], [3.919, 9.742, 24.592], [2.258, 1.55, 20.469], [7.417, 1.685, 24.64], [9.165, 9.784, 22.631], [7.197, 7.392, 18.537], [2.211, 4.61, 20.435], [9.169, 4.534, 22.63], [0.418, 1.682, 24.646], [2.5, 8.423, 18.757], [9.455, 10.0, 20.479], [0.917, 5.894, 19.821], [9.168, 5.787, 24.214], [6.068, 4.546, 18.666], [0.419, 8.37, 23.113], [2.17, 4.533, 22.635], [0.928, 10.274, 14.41], [5.647, 3.663, 15.877], [2.301, 3.002, 18.955], [1.229, 2.888, 14.376], [5.149, 8.257, 13.905], [0.485, 6.918, 17.242], [6.667, 7.901, 13.981], [4.785, 2.704, 16.67], [7.183, 8.862, 15.071], [8.545, 6.861, 16.61], [4.665, 6.642, 15.207], [2.006, 8.054, 14.554], [10.432, 2.235, 14.879], [1.113, 1.007, 17.288], [9.982, 7.27, 16.17], [10.285, 6.597, 14.852], [2.385, 2.54, 15.309], [6.636, 7.679, 19.965], [1.501, 6.24, 14.113], [2.074, 9.428, 13.902], [8.927, 4.265, 18.669], [5.173, 5.116, 16.159], [4.393, 7.946, 16.398], [1.84, 9.225, 12.345], [7.137, 3.722, 16.264], [8.564, 0.384, 16.765], [6.617, 6.45, 14.401]]}, "structure_after_r2SCAN": {"cell_angstrom": [10.5, 10.5, 30.0], "elements": "O O O O Si O O Si O Si O Si O O O O O Si Si O O Si Si Si O Si O O O Si O O O Si Si O O O Si O Si O O Si O Si O O Si O O O O O Si O O O O O O Si O Si Si O O O Si O O Si O O Hf O O O O O Hf O Hf Hf O O O Hf Hf O Hf Hf O O Hf Hf O O O O O O O O O Hf O O Hf Hf O O O O O O O Hf O O O Hf Hf Hf O Hf Hf O O O Hf O O O Hf O O O Hf O Hf O Hf O O P O P O O P O O O Ti O O O P O O P Ti P O O O O O O O", "tags": "111010101100111010101010011111110101000001110000000000011001110011110001112212122212112122222111111122121221212212112121112111222212211221112122111111111111111111111111111", "positions_angstrom": [[2.829, 5.177, 11.403], [7.814, 8.064, 9.991], [9.517, 2.786, 12.078], [5.884, 2.443, 5.626], [0.334, 1.972, 11.653], [0.564, 1.267, 5.541], [6.978, 2.251, 12.361], [8.22, 1.629, 8.426], [8.992, 5.951, 9.15], [4.105, 5.122, 10.394], [4.979, 0.571, 7.391], [3.121, 4.092, 7.808], [7.103, 8.17, 12.537], [0.643, 9.282, 9.873], [0.991, 6.635, 12.316], [8.508, 2.124, 5.386], [9.579, 8.635, 11.922], [9.2, 8.319, 6.003], [1.618, 8.223, 9.127], [8.0, 7.351, 5.397], [5.585, 1.06, 9.9], [5.835, 0.018, 8.644], [8.31, 7.779, 11.522], [1.862, 1.843, 8.903], [3.276, 1.653, 5.757], [4.471, 7.79, 9.176], [8.348, 1.748, 10.016], [3.269, 5.037, 9.038], [0.15, 4.734, 10.749], [1.364, 5.791, 11.004], [7.91, 4.13, 10.646], [1.304, 6.75, 9.709], [7.012, 6.582, 7.674], [9.093, 5.214, 10.57], [3.934, 6.487, 6.296], [3.126, 8.566, 9.621], [9.583, 1.3, 7.623], [5.411, 6.386, 5.601], [4.66, 1.943, 6.575], [0.157, 7.94, 5.354], [6.974, 6.236, 6.073], [-0.149, 0.463, 11.791], [3.189, 1.855, 9.825], [8.106, 2.681, 11.318], [1.915, 0.639, 7.811], [9.534, 1.0, 6.019], [1.792, 3.168, 7.94], [2.84, 7.321, 5.436], [8.152, 7.243, 8.634], [7.395, 0.229, 8.238], [2.162, 9.77, 5.55], [4.149, 7.168, 7.737], [7.429, 4.682, 5.754], [3.195, 5.057, 6.521], [1.643, 8.293, 5.933], [4.472, 1.833, 12.188], [4.882, 6.574, 10.228], [9.048, 9.944, 5.752], [7.467, 2.858, 7.668], [8.681, 6.246, 11.744], [4.954, 3.747, 10.539], [5.659, 1.994, 13.293], [4.41, 3.12, 7.665], [1.981, 0.748, 6.166], [4.567, 2.125, 10.6], [0.757, 2.041, 10.078], [5.563, 8.975, 9.004], [1.42, 2.355, 12.835], [7.337, 3.072, 6.06], [9.196, 7.953, 7.606], [1.437, 8.235, 7.53], [0.334, 9.5, 11.446], [3.079, 5.89, 14.293], [9.271, 8.971, 18.568], [1.951, 0.595, 24.063], [0.199, 6.994, 24.487], [3.515, 0.052, 16.603], [1.955, 9.842, 22.479], [3.239, 10.081, 14.041], [5.452, 9.849, 22.475], [8.95, 0.596, 24.061], [5.452, 7.322, 22.676], [5.276, 4.573, 20.383], [5.451, 0.599, 24.06], [5.072, 8.38, 19.679], [5.853, 9.692, 17.214], [5.451, 2.072, 22.67], [7.774, 9.072, 17.072], [7.202, 8.436, 22.959], [7.202, 4.553, 24.432], [5.451, 5.848, 24.064], [0.203, 3.181, 22.961], [3.703, 4.553, 24.436], [0.401, 3.155, 20.827], [4.886, 9.826, 15.323], [10.13, 0.504, 15.858], [7.372, 8.621, 20.637], [0.886, 4.396, 14.112], [9.636, 8.819, 15.852], [0.055, 8.468, 20.825], [0.202, 4.551, 24.432], [8.952, 7.317, 22.666], [8.503, 1.278, 19.75], [7.205, 6.996, 24.486], [6.383, 6.33, 20.531], [7.202, 3.186, 22.958], [1.952, 7.314, 22.673], [7.072, 3.433, 20.86], [3.7, 8.434, 22.963], [7.393, 5.196, 17.581], [7.202, 9.804, 24.434], [0.2, 9.801, 24.43], [3.277, 0.635, 19.071], [1.952, 2.064, 22.671], [0.495, 0.477, 20.231], [3.627, 5.652, 20.119], [3.699, 6.994, 24.491], [0.537, 7.736, 19.039], [8.953, 2.067, 22.672], [5.389, 3.315, 14.257], [3.623, 3.133, 20.88], [3.94, 9.373, 18.275], [3.701, 3.185, 22.961], [2.721, 1.821, 17.215], [5.785, 0.74, 14.255], [8.873, 3.114, 20.156], [1.951, 5.845, 24.064], [5.451, 4.6, 22.477], [3.701, 1.744, 24.487], [3.703, 9.803, 24.436], [2.026, 1.574, 20.382], [7.2, 1.746, 24.485], [8.949, 9.845, 22.476], [6.994, 7.381, 18.414], [2.0, 4.635, 20.27], [8.952, 4.594, 22.475], [0.201, 1.743, 24.49], [2.291, 8.441, 18.639], [9.234, 10.018, 20.338], [0.688, 5.909, 19.666], [8.951, 5.847, 24.058], [5.868, 4.587, 18.52], [0.202, 8.431, 22.958], [1.954, 4.593, 22.48], [0.758, 10.32, 14.296], [5.472, 3.618, 15.806], [2.093, 2.996, 18.808], [1.08, 2.901, 14.307], [4.958, 8.21, 13.796], [0.327, 6.951, 17.061], [6.461, 7.844, 13.901], [4.646, 2.625, 16.591], [6.983, 8.796, 14.984], [8.37, 6.873, 16.501], [4.469, 6.599, 15.116], [1.784, 8.075, 14.502], [10.275, 2.266, 14.806], [0.928, 0.966, 17.16], [9.788, 7.287, 16.022], [10.054, 6.596, 14.701], [2.222, 2.598, 15.264], [6.432, 7.676, 19.84], [1.305, 6.255, 14.02], [1.899, 9.439, 13.84], [8.743, 4.282, 18.56], [4.905, 5.042, 16.041], [4.205, 7.902, 16.29], [1.71, 9.235, 12.28], [6.958, 3.74, 16.172], [8.352, 0.387, 16.631], [6.419, 6.392, 14.315]]}, "notes_on_the_results": {"note": "This is one small cell. Its step scatters from cell to cell by 0.6 to 1.2 V, depending on the layer, so only the mean of many is a prediction. A state's shares are as the DFT code divides it among the atoms, and another division would give other shares. In 32 of the 112 cells in the mean, cutting 3 bonds or fewer would part the two films. The other 80 have a mean shift of −0.44 ± 0.11 V."}, "run_times": ["melt and quench of 2 cells with the learned potential PET-MAD, 64 runs (171 atoms): 2,286 to 6,537 s each on 4 vCPUs (AMD EPYC, Intel Xeon).", "r²SCAN relaxation, 127 runs (171 atoms): 95 to 1,172 s each on 16 vCPUs (AMD EPYC, Intel Xeon).", "HSE06 single point, 3 runs (171 atoms): 509 to 821 s each on 16 vCPUs (AMD EPYC, Intel Xeon)."]}